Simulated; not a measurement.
{"formula": "Na2LiNiCl6", "space_group": "P1", "property": "band gap", "method": {"name": "HSE06, without phonons or spin–orbit coupling", "program": "dft", "known_error": "In our tests on 44 magnetic insulators of 3d metals, HSE06 missed the measured gap, mostly an edge of absorption, by 0.7 eV on average, and was usually too wide."}, "notes": ["The least direct gap is taken within one spin.", "HSE06 can hold up moments and open a false gap in a compound that is really a metal, as many with one d electron or a mixed valence are.", "Coordinates of k are in the reciprocal axes of the conventional cell.", "The remaining notes are on the crystal's structure and ground state.", "r²SCAN+U can choose the wrong magnetic order, or give one to a crystal that really has none."], "caution": "The crystal's structure or ground state is in some doubt; see the notes after the results.", "values": {"band_gap_eV": 1.21, "gap_type": "indirect", "valence_top_at": "Γ", "conduction_bottom_at": "zone-boundary point k = (0, 0.5, 0.5)", "least_direct_gap_eV": 1.28, "least_direct_gap_at": "zone-boundary point k = (0.5, 0, 0)", "sizes_of_the_largest_moments_within_atomic_spheres_μB": {"Ni": 1.14}}, "structure": {"cell": {"a": 6.497, "b": 6.612, "c": 6.678, "alpha": 63.4, "beta": 61.98, "gamma": 62.85}, "sites": [["Na", "1a", 0, 0, 0], ["Na", "1a", 0.4738, 0.5376, 0.4696], ["Li", "1a", 0.2336, 0.1963, 0.2668], ["Ni", "1a", 0.7803, 0.6313, 0.786], ["Cl", "1a", 0.034, 0.8869, 0.4335], ["Cl", "1a", 0.1195, 0.4059, 0.9006], ["Cl", "1a", 0.4525, 0.8543, 0.6626], ["Cl", "1a", 0.5497, 0.3603, 0.1371], ["Cl", "1a", 0.6529, 0.8639, 0.0121], ["Cl", "1a", 0.8967, 0.383, 0.5738]], "relaxed_in": "r²SCAN+U (U = 2.4 eV on Ni)", "starting_structure": "a calculated one from the Alexandria database"}, "ground_state": {"method": "r²SCAN+U", "program": "dft", "energy_above_hull_meV_per_atom": 104, "band_gap_eV": 0.36, "magnetic_order": "ferromagnetic", "kind_of_order_is_decided_in_this_method": false}, "notes_on_the_results": {"notes": ["Both edges belong to the majority spin.", "The remaining notes are on the crystal's structure and ground state.", "The magnetic order is undecided, since the lowest states are too close to rank with confidence.", "The gap depends on the order: in r²SCAN+U and on the same k-points, another state, with opposed spins and no net moment, has a gap that is 0.07 eV wider."]}, "run_times": {"this_property": ["HSE06 single point with band energies (10 atoms, 36 k-points, bands at 8 k-points, spin-polarised): 66 s on 16 vCPUs (Intel Xeon)."]}}